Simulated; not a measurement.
{"material": "amorphous SiO₂/largely crystalline HfO₂ with an oxide layer of 75% Al and 25% Gd", "family": "dipole layers between amorphous silica and largely crystalline hafnia", "design": {"dopant": "Al", "codopant": "Gd", "share": 25}, "added_cations_1e14_per_cm2": {"Al": 5.44, "Gd": 1.81}, "method": "Learned potentials made this structure. NEP89 quenched the two films, and PET-MAD relaxed them, and then, with every mass set to 25 u, melted the middle of the stack at 5000 K, held it at 3200 K for 4.5 ps, cooled it to 1400 K in 9 ps and then to 100 K, and relaxed it. r²SCAN in VASP at 420 eV (PAW, Γ point, dipole correction) then relaxed it for up to 12 steps, towards 0.12 eV/Å. Atoms tagged 0 stayed where the potentials put them, and those tagged 2 moved as one body. A threshold shift is the vacuum step of a blank, which is the same stack with a layer of HfO₂, less this stack's. The learned potential is poor for open 4f shells, so it melted Y in place of Gd, and only the DFT relaxation tells the two apart. There Gd is trivalent, with its 4f electrons held in the core, so their levels are left out of the gap. Our DFT code has no PAW file of Eu, Gd or Yb with 4f in the core, so VASP calculated these cells. The undoped ones are our DFT code's.", "check_against_measurements": "This method missed its check: for six elements, differences between mean shifts were 0.32 V off, where 0.25 was allowed and predicting no change gives 0.44. That supports a large change's direction, and not its size. The other quantities are unchecked. Measured with Al alone, in other stacks: +40 mV for each 10¹⁴/cm² (Suarez-Segovia et al., IEEE Electron Device Letters), and +0.12 V for 0.56 nm of its oxide (Zheng et al., IEEE Transactions on Electron Devices, 2022). Measured with Gd alone, in other stacks: about −0.35 V from a cap of unknown dose, though +0.11 V without the gate's silicon overlayer (Caraveo-Frescas et al., Applied Physics Letters, 2012).", "limits": "There is no silicon channel, gate metal or fixed charge, and the layer was put at the interface by hand. The potentials have no explicit long-range electrostatics. PET-MAD's energies favour large dipoles more than r²SCAN's do, so it probably exaggerates differences between layers. The slab's free faces can set its gap. The melt's height is fixed by an assumed volume for each oxide, which the added thickness mostly repeats.", "note": "This is one small glass. Its step scatters from glass to glass by 0.6 to 1.2 V, depending on the layer, so only the mean of many is a prediction. A state's shares are of its weight inside VASP's PAW spheres, and another division would give other shares.", "zero_of_the_shifts": "The blank only adds HfO₂ to HfO₂, which should shift nothing, yet its vacuum step lies 0.26 ± 0.05 V from that of the stack with no layer, for an unknown cause. So the zero of these shifts is unsure by about that much, and those from the blank were mostly more negative than the measured ones. This layer's mean shift is negative from the blank and positive from the stack with no layer, so the calculation doesn't show which way it moves a threshold.", "threshold_shift_of_all_cells_V": {"mean": -0.094, "standard_error": 0.076, "cells": 127, "mean_from_the_stack_with_no_layer": 0.171}, "r2SCAN": {"vacuum_step_hafnia_less_silica_eV": -1.902, "slab_gap_eV": 3.965, "highest_filled_state_shares": {"O": 0.94, "Si": 0.01, "Hf": 0.0, "Al": 0.0, "Gd": 0.05}, "lowest_empty_state_shares": {"O": 0.14, "Si": 0.0, "Hf": 0.86, "Al": 0.0, "Gd": 0.0}, "threshold_shift_V": 0.8, "largest_force_left_eV_per_angstrom": 0.074, "dopants": {"Al": {"effective_coordination_number": 4.11, "oxygen_bond_angstrom": 1.785, "share_of_its_oxygens_on_Si": 0.41, "share_of_its_oxygens_on_Hf": 0.68}, "Gd": {"effective_coordination_number": 4.09, "oxygen_bond_angstrom": 2.193, "share_of_its_oxygens_on_Si": 0.62, "share_of_its_oxygens_on_Hf": 0.5}}, "Si_O_Si_bridges": 41, "oxygens_on_one_Si": 14, "O_O_bonds": 0}, "structure_from_the_learned_potentials": {"cell_angstrom": [10.5, 10.5, 29.0], "elements": "O Si O Si O O Si Si O Si O Si O O O O Si O O O O Si Si O O O Si O O O O O Si O O O O Si O O O O Si O O Si Si Si O O O Si O O Si O O O O O O Si Si O O O O O Si Si Si Si O O O O O Hf O Hf O Hf O O O O Hf O O O Hf O O O Hf Hf O O O O O Hf O O O Hf O O O O O Hf Hf Hf Hf Hf Hf O O Hf O O O O Hf Hf O Hf O O Hf O Hf O O O O Hf Hf Hf O O O O O O Al O Al Al O Gd O Al O O O Al O Al Gd O O O", "tags": "11000111100000111010100001100110101010001001010000001100100111111111110012121112111122121221121111122122122212211212212221221212222211112212121111111111111111111111", "positions_angstrom": [[2.858, 3.224, 12.493], [6.261, 2.408, 11.233], [5.775, 4.204, 5.675], [0.482, 7.724, 6.318], [7.397, 4.171, 7.685], [3.082, 4.113, 10.15], [3.483, 9.188, 12.664], [10.488, 10.02, 11.758], [6.695, 6.24, 13.084], [7.151, 4.893, 6.238], [1.87, 5.605, 8.554], [2.647, 4.184, 8.564], [4.549, 8.046, 6.576], [10.038, 4.964, 7.55], [6.974, 2.582, 9.787], [6.809, 5.304, 10.52], [6.342, 6.719, 9.942], [0.224, 9.252, 5.774], [7.709, 7.603, 9.716], [6.677, 8.81, 7.689], [6.894, 1.151, 12.027], [1.114, 0.074, 6.227], [10.056, 5.0, 5.919], [2.691, 8.866, 8.48], [0.391, 0.531, 7.595], [0.747, 5.622, 12.47], [8.268, 2.008, 15.548], [0.072, 7.45, 7.894], [1.223, 1.496, 5.446], [10.134, 5.847, 10.041], [0.426, 1.071, 12.084], [8.544, 4.627, 5.414], [2.381, 8.681, 10.09], [0.797, 4.043, 5.438], [4.697, 2.1, 10.933], [3.434, 2.932, 5.73], [6.734, 9.935, 10.157], [5.918, 7.465, 7.207], [4.088, 4.281, 7.829], [10.306, 6.548, 5.436], [8.513, 1.048, 14.284], [8.363, 1.619, 7.78], [0.286, 5.98, 8.574], [0.219, 3.522, 11.019], [2.669, 10.062, 6.28], [7.179, 5.058, 12.091], [9.507, 0.617, 8.402], [7.537, 9.067, 9.035], [5.611, 6.534, 8.5], [2.092, 7.518, 6.266], [8.942, 9.605, 8.507], [4.738, 3.371, 6.632], [5.788, 9.578, 16.325], [9.987, 1.437, 9.699], [7.131, 2.637, 8.17], [1.788, 3.089, 7.692], [8.774, 4.873, 12.171], [5.706, 2.26, 7.403], [6.842, 6.506, 6.27], [7.46, 9.176, 12.886], [2.391, 7.14, 10.462], [0.544, 1.995, 10.745], [7.469, 10.239, 11.581], [5.468, 7.441, 11.084], [6.43, 3.622, 12.303], [0.932, 9.33, 10.648], [4.934, 8.926, 13.274], [2.11, 1.788, 10.319], [3.235, 2.73, 11.006], [10.203, 5.011, 11.443], [1.808, 2.898, 6.054], [3.081, 8.616, 6.914], [0.554, 2.981, 17.63], [2.098, 8.974, 23.582], [4.217, 2.297, 17.41], [5.598, 8.972, 23.578], [2.23, 8.639, 16.481], [0.474, 6.749, 19.474], [2.404, 7.659, 19.316], [3.849, 2.575, 23.144], [2.208, 2.683, 19.457], [3.96, 1.497, 19.411], [4.369, 1.351, 14.528], [3.274, 4.877, 17.873], [3.851, 4.044, 21.753], [7.35, 4.043, 21.762], [5.138, 0.924, 16.202], [2.107, 6.531, 23.526], [7.395, 3.258, 18.109], [0.348, 4.047, 21.765], [7.347, 2.57, 23.148], [9.256, 9.25, 15.803], [5.532, 10.458, 19.964], [9.097, 6.53, 23.533], [5.84, 9.334, 18.285], [0.439, 1.54, 19.54], [0.012, 8.432, 18.541], [8.603, 3.627, 15.829], [5.399, 4.607, 16.076], [2.102, 3.723, 23.574], [7.352, 1.318, 21.562], [2.611, 1.982, 14.089], [3.856, 6.572, 21.568], [0.34, 1.321, 21.567], [1.998, 5.277, 19.982], [5.601, 5.162, 22.05], [0.346, 9.293, 21.768], [7.351, 6.571, 21.571], [5.562, 2.515, 19.802], [3.846, 9.292, 21.761], [9.096, 3.722, 23.582], [9.247, 4.173, 18.071], [3.87, 6.17, 19.38], [3.849, 7.824, 23.154], [2.086, 9.324, 18.242], [0.348, 7.826, 23.161], [9.098, 5.162, 22.058], [0.636, 0.319, 17.822], [5.599, 1.278, 23.514], [7.348, 7.823, 23.158], [3.847, 1.318, 21.562], [9.225, 0.254, 19.774], [7.35, 9.29, 21.763], [5.599, 6.528, 23.527], [9.067, 9.771, 17.79], [0.346, 2.574, 23.152], [3.914, 10.358, 18.001], [5.599, 10.406, 22.045], [0.35, 6.573, 21.576], [9.096, 8.974, 23.586], [2.096, 10.41, 22.05], [5.595, 3.72, 23.574], [7.19, 6.475, 19.192], [2.576, 7.898, 13.193], [9.336, 2.865, 19.624], [9.073, 5.663, 19.769], [2.096, 1.282, 23.518], [9.096, 10.41, 22.051], [7.368, 1.793, 19.486], [2.101, 5.163, 22.052], [5.253, 7.439, 18.645], [9.094, 1.28, 23.525], [9.003, 10.126, 11.15], [5.64, 5.342, 19.934], [10.188, 9.34, 13.216], [6.684, 2.138, 15.857], [6.14, 7.855, 12.675], [2.638, 10.408, 13.341], [8.735, 9.801, 14.208], [1.77, 4.156, 18.497], [3.47, 9.438, 11.046], [1.365, 9.179, 14.686], [2.064, 0.155, 19.958], [6.92, 4.085, 16.574], [9.194, 1.325, 16.726], [0.462, 5.392, 18.014], [1.164, 0.999, 15.159], [3.941, 3.871, 16.546], [2.693, 3.432, 15.401], [0.436, 1.574, 16.579], [2.724, 5.969, 12.092], [7.732, 5.571, 17.5], [7.713, 8.356, 18.583], [7.243, 0.375, 18.046]]}, "structure_after_r2SCAN": {"cell_angstrom": [10.5, 10.5, 29.0], "elements": "O Si O Si O O Si Si O Si O Si O O O O Si O O O O Si Si O O O Si O O O O O Si O O O O Si O O O O Si O O Si Si Si O O O Si O O Si O O O O O O Si Si O O O O O Si Si Si Si O O O O O Hf O Hf O Hf O O O O Hf O O O Hf O O O Hf Hf O O O O O Hf O O O Hf O O O O O Hf Hf Hf Hf Hf Hf O O Hf O O O O Hf Hf O Hf O O Hf O Hf O O O O Hf Hf Hf O O O O O O Al O Al Al O Gd O Al O O O Al O Al Gd O O O", "tags": "11000111100000111010100001100110101010001001010000001100100111111111110012121112111122121221121111122122122212211212212221221212222211112212121111111111111111111111", "positions_angstrom": [[2.945, 2.944, 12.522], [6.303, 2.288, 11.226], [5.775, 4.204, 5.675], [0.482, 7.724, 6.318], [7.397, 4.171, 7.685], [3.077, 3.973, 10.152], [3.624, 9.044, 12.606], [10.564, 9.866, 11.761], [6.805, 6.115, 13.078], [7.151, 4.893, 6.238], [1.87, 5.605, 8.554], [2.647, 4.184, 8.564], [4.549, 8.046, 6.576], [10.038, 4.964, 7.55], [7.002, 2.523, 9.786], [6.906, 5.248, 10.484], [6.391, 6.659, 9.926], [0.224, 9.252, 5.774], [7.724, 7.581, 9.683], [6.677, 8.81, 7.689], [6.993, 1.074, 12.065], [1.114, 0.074, 6.227], [10.056, 5.0, 5.919], [2.691, 8.866, 8.48], [0.391, 0.531, 7.595], [0.85, 5.525, 12.442], [8.547, 1.488, 15.677], [0.072, 7.45, 7.894], [1.223, 1.496, 5.446], [10.173, 5.778, 10.053], [0.466, 0.926, 12.1], [8.544, 4.627, 5.414], [2.454, 8.605, 10.074], [0.797, 4.043, 5.438], [4.746, 1.958, 10.894], [3.434, 2.932, 5.73], [6.772, 9.882, 10.222], [5.918, 7.465, 7.207], [4.088, 4.281, 7.829], [10.306, 6.548, 5.436], [8.743, 0.615, 14.354], [8.363, 1.619, 7.78], [0.286, 5.98, 8.574], [0.314, 3.419, 11.026], [2.669, 10.062, 6.28], [7.255, 4.946, 12.054], [9.507, 0.617, 8.402], [7.537, 9.067, 9.035], [5.611, 6.534, 8.5], [2.092, 7.518, 6.266], [8.942, 9.605, 8.507], [4.738, 3.371, 6.632], [6.192, 9.086, 16.322], [9.972, 1.369, 9.74], [7.131, 2.637, 8.17], [1.788, 3.089, 7.692], [8.845, 4.718, 12.147], [5.706, 2.26, 7.403], [6.842, 6.506, 6.27], [7.571, 9.0, 12.903], [2.503, 7.06, 10.433], [0.574, 1.872, 10.772], [7.553, 10.136, 11.642], [5.515, 7.308, 11.117], [6.433, 3.546, 12.251], [1.01, 9.22, 10.635], [5.072, 8.857, 13.25], [2.126, 1.631, 10.3], [3.263, 2.554, 10.986], [10.282, 4.906, 11.437], [1.808, 2.898, 6.054], [3.081, 8.616, 6.914], [0.908, 2.412, 17.754], [2.499, 8.325, 23.602], [4.528, 1.742, 17.463], [5.999, 8.323, 23.598], [2.536, 8.2, 16.418], [0.889, 6.166, 19.503], [2.795, 7.045, 19.244], [4.25, 1.925, 23.164], [2.597, 2.074, 19.522], [4.338, 0.867, 19.442], [4.576, 0.967, 14.601], [3.67, 4.306, 17.963], [4.252, 3.395, 21.773], [7.752, 3.394, 21.782], [5.383, 0.382, 16.213], [2.508, 5.882, 23.547], [7.781, 2.702, 18.236], [0.749, 3.398, 21.786], [7.749, 1.921, 23.169], [9.552, 8.78, 15.786], [5.853, 9.763, 19.993], [9.499, 5.881, 23.554], [6.224, 8.749, 18.27], [0.84, 0.934, 19.584], [0.407, 7.848, 18.565], [8.922, 3.088, 15.944], [5.769, 4.073, 16.165], [2.503, 3.074, 23.594], [7.753, 0.668, 21.583], [2.844, 1.678, 14.13], [4.258, 5.923, 21.588], [0.742, 0.672, 21.588], [2.396, 4.686, 20.032], [6.002, 4.512, 22.07], [0.747, 8.643, 21.788], [7.752, 5.921, 21.592], [5.958, 1.829, 19.842], [4.248, 8.643, 21.782], [9.497, 3.072, 23.602], [9.618, 3.615, 18.195], [4.276, 5.59, 19.423], [4.251, 7.174, 23.175], [2.44, 8.741, 18.22], [0.749, 7.176, 23.182], [9.499, 4.513, 22.078], [1.003, -0.244, 17.834], [6.001, 0.629, 23.534], [7.75, 7.173, 23.178], [4.248, 0.668, 21.582], [9.644, -0.37, 19.808], [7.752, 8.64, 21.784], [6.001, 5.879, 23.548], [9.438, 9.18, 17.828], [0.748, 1.925, 23.172], [4.29, 9.781, 17.983], [6.0, 9.757, 22.065], [0.752, 5.924, 21.596], [9.497, 8.324, 23.606], [2.498, 9.76, 22.071], [5.997, 3.071, 23.595], [7.571, 5.918, 19.273], [2.783, 7.711, 13.132], [9.729, 2.248, 19.705], [9.471, 5.062, 19.826], [2.498, 0.633, 23.539], [9.498, 9.761, 22.072], [7.79, 1.19, 19.537], [2.502, 4.514, 22.072], [5.667, 6.857, 18.711], [9.496, 0.63, 23.545], [9.07, 9.983, 11.179], [6.037, 4.745, 19.974], [10.331, 9.066, 13.167], [6.971, 1.583, 16.04], [6.235, 7.718, 12.688], [2.733, 10.214, 13.29], [8.912, 9.384, 14.226], [2.164, 3.564, 18.561], [3.582, 9.34, 11.003], [1.525, 8.838, 14.673], [2.453, -0.479, 19.971], [7.271, 3.551, 16.715], [9.502, 0.78, 16.824], [0.855, 4.81, 18.077], [1.417, 0.661, 15.18], [4.303, 3.34, 16.605], [2.975, 3.035, 15.52], [0.728, 1.065, 16.661], [2.873, 5.793, 12.012], [8.097, 5.002, 17.612], [8.099, 7.763, 18.576], [7.642, -0.245, 18.154]]}, "run_times": ["melt and quench of 2 cells with the learned potential PET-MAD, 64 runs (164 atoms): 2,095 to 5,584 s each on 4 vCPUs (AMD EPYC, Intel Xeon).", "r²SCAN relaxation in VASP, 128 runs (164 atoms): 663 to 18,390 s each on 16 vCPUs (AMD EPYC, Intel Xeon).", "HSE06 single point in VASP, 4 runs (164 atoms): 1,049 to 1,639 s each on 16 vCPUs (AMD EPYC, Intel Xeon)."]}